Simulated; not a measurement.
{"formula": "YTi2Ga4", "space_group": "I4/mmm", "property": "barrier to an atom's migration", "of": {"atom": "Ga", "mechanism": "vacancy", "path": "the easiest"}, "method": {"name": "r²SCAN in a supercell, on paths from nudged elastic bands in the learned potential PET-OMat", "program": "The DFT code, with UPET 0.3.1 and ASE 3.30 for the paths", "known_error": "For vacancies in eight pure metals in our tests, plain r²SCAN missed measured barriers by 0.12 eV on average."}, "notes": ["The barrier is the least energy, above the lowest form of one isolated vacancy, at which the hops that were found join into an endless path. The energy to make the vacancy, its binding to other defects, and zero-point motion are left out.", "The supercell has 56 atoms and repeats every 11.0 Å, with the crystal's lattice held. The vacancy is neutral, since the crystal is a metal.", "The potential's own figures and the size corrections come from structures that the learned potential PET-OMat relaxed and DFT didn't. The potential was trained on PBE.", "Each energy has its own size correction, for the strain between the defect and its periodic copies, which the potential finds in a cell of 224 atoms.", "PET-OMat takes no spins as input, and learned mostly from parallel ones.", "The search follows a limited number of forms and hops, and can miss a lower path.", "Fixed settings of the search for hops, unless a run says otherwise: BFGS relaxes the defect's forms to 0.015 eV/Å or for 150 steps, whichever comes first. Each hop is first relaxed halfway along, in up to 5 of the roomiest ways past the atoms in between. Only hops that may bear on a barrier, and a few more, get a band, by one of those ways. Another way gets one only if its middle lies below that band's top, so a lower way can be missed. A band starts with 5 to 9 images between its ends, and has springs of 1 eV/Å² and the improved tangent. FIRE moves it to 0.3 eV/Å or for 25 steps, and then, with its top image climbing and looser limits for the others, to 0.04 eV/Å or for 80 steps. A band that passes a resting place is split there. A top image that hasn't settled is then moved on its own, by BFGS. A hop is given up if its ends relax to other places, if over 0.12 eV/Å is left on its top image, or if an atom jumps over 2.2 Å between images. In a larger cell BFGS relaxes each form and saddle to 0.01 eV/Å or for 110 steps, with a saddle kept from moving along its unstable mode, or along its band if none is found. It counts as lost there if its fastest atom's distance to one of its 4 nearest neighbours changes by over 0.3 Å. Any band still running 120 minutes into the search is stopped, and so is any relaxation at 180 minutes.", "Fixed settings of the denser bands in PET-OMat: up to 12 hops that still have no saddle, and may decide the easiest path or the barrier that was asked for, get such bands from two starts, and keep the lower. Those have 7 to 35 images between their ends, whatever number the run has set, and springs of 5 eV/Å². FIRE moves them whole for up to 250 steps, and only then do their top images climb, by BFGS. They are given up 220 minutes into the search, and in this potential the search's other two limits on time are 180 minutes longer than usual.", "Fixed settings of DFT's correction of a hop: it takes up to 10 quasi-Newton steps, which start from the potential's force constants and move no atom over 0.2 Å. They end once the next is predicted to change the energy by under 0.02 eV, or 0.06 after the last that is allowed, and that change is added. A saddle whose first forces reach 0.15 eV/Å (rms) is also tested by a step off it, if any step is left.", "The remaining notes are on the crystal's structure and ground state.", "r²SCAN can give a metal moments that are too large, or that the real one lacks, and can choose the wrong order."], "structure": {"cell": {"a": 6.68, "c": 5.547}, "sites": [["Y", "2a", 0, 0, 0], ["Ti", "4d", 0, 0.5, 0.25], ["Ga", "8h", 0.3057, 0.3057, 0]], "relaxed_in": "r²SCAN", "starting_structure": "a measured one from the Crystallography Open Database"}, "values": {"barrier_eV": 0.97, "path_crosses_the_crystal": "in all three directions", "hops_calculated_in_DFT": [{"between": "two Ga sites", "length_Å": 2.97, "saddle_above_the_lowest_form_eV": 0.97}], "neighbours_of_the_moving_atom": {"at_the_limiting_saddle": "2 Ti at 2.57 Å and 2 Y at 2.87 Å", "nearest_other_atom_there": "Ga at 3.13 Å", "nearest_Ti_there_had_they_not_moved": "2.36 Å", "nearest_Ti_when_it_is_on_its_lattice_site": "4 at 2.79 Å"}, "size_correction_in_the_barrier_eV": 0.04, "by_the_learned_potential_alone": {"barrier_eV": 0.9, "energies_along_the_limiting_hop_without_size_correction_eV": [0.0, 0.2, 0.6, 0.86, 0.63, 0.23, 0.0], "limiting_hop_bows_by_Å": 0.0}}, "ground_state": {"method": "r²SCAN", "program": "dft", "energy_above_hull_meV_per_atom": 24, "magnetic_order": "antiferromagnetic"}, "notes_on_the_results": {"notes": ["For the vacancy, DFT's energy is that of a structure which the potential relaxed and DFT didn't, since DFT's forces on it were already small. The path that was followed crosses the crystal along c. With other hops, which only the potential followed here and puts no higher than the limiting one, a path crosses the crystal in all three directions. Only hops between Ga's own sites were tried, though in an alloy a path through another element's may be lower.", "The supercell's net moment is 0.0 μB with the vacancy at rest, and 0.0 at the saddle. Each was started from one pattern of spins, and other states of the spins or orbitals, which weren't searched, could shift the barrier.", "On the potential's vacancy and saddle, r²SCAN found forces of 0.06 eV/Å (rms). Relaxing the saddle in r²SCAN moved atoms by up to 0.07 Å. That took 1 step for the saddle.", "Of 4 candidate hops, the potential has a finished band for 2. With no correction for the cell's size, it has the limiting hop's top at 0.86 eV. The lowest hop that this calculation left to the potential is one of 2.60 Å along a, with its top at 0.39 eV. Those with no finished band include one of 3.67 Å along ⟨110⟩, whose roughly relaxed middle lies at 2.60 eV.", "Joining hops into one network in all three directions takes 0.97 eV, by a calculation that rests partly on structures which only the potential relaxed.", "In the supercell the potential has 0.86 eV for the saddle that limits its own easiest path, and on the same structures, with no atom moved, a second potential, MACE-MPA-0, has 0.75 eV."]}, "run_times": {"this_property": ["The learned potential PET-OMat, relaxations and nudged elastic bands for a vacancy's hops, then single points of the smaller cell in MACE-MPA-0 (55 atoms, at least 2 paths, minima and saddles relaxed again with 223 atoms): 1.8 min on 16 vCPUs (AMD EPYC).", "The learned potential PET-OMat, finite-difference Hessian to precondition DFT's steps, 2 runs (55 atoms): 48 to 51 s each on 4 vCPUs (AMD EPYC).", "r²SCAN single point, 3 runs (55 atoms, 63 k-points, spin-polarised): 2.0 to 5.3 min each on 16 vCPUs (AMD EPYC), summing to 12 min.", "Together these used 3.9 vCPU-hours."]}}